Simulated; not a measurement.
{"material": "amorphous Sc₀.₉Ta₀.₁O₁.₆ on GaN", "family": "amorphous insulators on GaN and silicon carbide", "design": {"channel": "GaN", "host": "Sc", "guest": "Ta", "share": 0.1, "nitrogen": 0}, "what": "one periodic stack of partly crystallised Sc₀.₉Ta₀.₁O₁.₆ and GaN(0001), with two interfaces", "formula": "Ga120Sc38Ta4H18N120O76", "method": "Quenched from the melt with the learned potential PET-MAD, and partly relaxed in r²SCAN with the channel's inner planes held. The barriers use this stack's line-up, HSE06 edges for the channel, and dielectric-dependent PBE0 edges for the vibrating glass. The channel is two mirrored halves, whose backs are capped with hydrogen and face each other across a gap.", "check_against_measurements": {"summary": "Barriers for holes were compared with 18 photoemission values from three groups, mostly of simple oxides on GaN. A change of insulator within one group's values was 0.63 eV off, against 1.03 eV for predicting no change, but among the metal oxides alone it was hardly better than predicting no change. Barriers for electrons failed the same check (1.6 eV off, no better than no change), and oxynitrides, the interface's own dipole and the other properties are unchecked.", "properties": {"barrier for holes": {"bar": "missed, with an error in a change of 0.63 eV, where 0.5 was allowed and predicting no change gives 1.03", "least_change_taken_as_resolved": "0.65 eV"}}, "failed": {"barrier for electrons": "an error in a change of 1.63 eV, against a bar of 0.50 and 1.60 for predicting no change"}}, "known_limit": "Against 12 measured cases on GaN and SiC, ten of this method's conduction edges were within about 0.8 eV, as often high as low. MgO's was about 3 eV too low, and that of an oxide of Al and Ti 1.5 eV too high. So a change in the barrier for electrons between insulators was no better than predicting none.", "caveats": ["By our own rule, a cell is partly crystallised if its cations' strongest Bragg peak is over half a perfect crystal's. Glassy ones have 0.15 to 0.4 of it, and some lie between.", "The hybrid's gaps of these glasses can miss those of real films by about 2 eV either way. Silica's is 9.9 eV against a measured 8.9 (Afanas'ev and Stesmans, 2000), and MgO's barriers on GaN are 2.3 eV for holes and 0.1 for electrons, against a measured 1.2 and 2.8 (Supardan and colleagues, 2019)."], "quench_ps": 13.8, "partly_crystallised": true, "strongest_bragg_peak_of_the_cations": 0.503, "barriers_ev": {"electrons": 2.059, "holes": 0.538}, "r2scan_gap_at_one_k_point_ev": 2.259, "largest_force_left_ev_angstrom": 0.103, "structure_from_learned_potential": {"lattice_angstrom": [[9.567, 5.524, 0.0], [-9.567, 5.524, 0.0], [0.0, 0.0, 46.738]], "sites_fractional": [["Ga", 0.0039, 0.5016, 0.5999], ["Ga", 0.1656, 0.8348, 0.6006], ["Ga", 0.0029, 0.0027, 0.6016], ["Ga", 0.1689, 0.3341, 0.6004], ["Ga", 0.3365, 0.6694, 0.599], ["Ga", 0.3378, 0.1708, 0.6027], ["Ga", 0.5048, 0.5029, 0.5991], ["Ga", 0.6697, 0.8357, 0.599], ["Ga", 0.5043, 0.0049, 0.5983], ["Ga", 0.6696, 0.3375, 0.6002], ["Ga", 0.8359, 0.6701, 0.5995], ["Ga", 0.8382, 0.1697, 0.6], ["N", 0.1687, 0.6695, 0.5864], ["N", 0.334, 0.0031, 0.5872], ["N", 0.17, 0.1678, 0.5875], ["N", 0.3359, 0.5011, 0.5866], ["N", 0.504, 0.8367, 0.5859], ["N", 0.5023, 0.3349, 0.5867], ["N", 0.6697, 0.6692, 0.5858], ["N", 0.8372, 0.0028, 0.5867], ["N", 0.6722, 0.1719, 0.5864], ["N", 0.8365, 0.5032, 0.5866], ["N", 0.0015, 0.8368, 0.5867], ["N", 0.0037, 0.3348, 0.5863], ["Ga", 0.1666, 0.6672, 0.5447], ["Ga", 0.3329, 0.0008, 0.5451], ["Ga", 0.1673, 0.1666, 0.5454], ["Ga", 0.3334, 0.4997, 0.5447], ["Ga", 0.5006, 0.8336, 0.5443], ["Ga", 0.4998, 0.3328, 0.5449], ["Ga", 0.6671, 0.6668, 0.5443], ["Ga", 0.8344, 0.0006, 0.5448], ["Ga", 0.6679, 0.1677, 0.5446], ["Ga", 0.8336, 0.5002, 0.5448], ["Ga", 0.0003, 0.8341, 0.5449], ["Ga", 0.0006, 0.3335, 0.5446], ["N", 0.0, 0.5, 0.5311], ["N", 0.1667, 0.8333, 0.5311], ["N", 0.0, 0.0, 0.5311], ["N", 0.1667, 0.3333, 0.5311], ["N", 0.3333, 0.6667, 0.5311], ["N", 0.3333, 0.1667, 0.5311], ["N", 0.5, 0.5, 0.5311], ["N", 0.6667, 0.8333, 0.5311], ["N", 0.5, 0.0, 0.5311], ["N", 0.6667, 0.3333, 0.5311], ["N", 0.8333, 0.6667, 0.5311], ["N", 0.8333, 0.1667, 0.5311], ["Ga", 0.0, 0.5, 0.4892], ["Ga", 0.1667, 0.8333, 0.4892], ["Ga", 0.0, 0.0, 0.4892], ["Ga", 0.1667, 0.3333, 0.4892], ["Ga", 0.3333, 0.6667, 0.4892], ["Ga", 0.3333, 0.1667, 0.4892], ["Ga", 0.5, 0.5, 0.4892], ["Ga", 0.6667, 0.8333, 0.4892], ["Ga", 0.5, 0.0, 0.4892], ["Ga", 0.6667, 0.3333, 0.4892], ["Ga", 0.8333, 0.6667, 0.4892], ["Ga", 0.8333, 0.1667, 0.4892], ["N", 0.1667, 0.6667, 0.4755], ["N", 0.3333, 1.0, 0.4755], ["N", 0.1667, 0.1667, 0.4755], ["N", 0.3333, 0.5, 0.4755], ["N", 0.5, 0.8333, 0.4755], ["N", 0.5, 0.3333, 0.4755], ["N", 0.6667, 0.6667, 0.4755], ["N", 0.8333, 1.0, 0.4755], ["N", 0.6667, 0.1667, 0.4755], ["N", 0.8333, 0.5, 0.4755], ["N", 0.0, 0.8333, 0.4755], ["N", 1.0, 0.3333, 0.4755], ["Ga", 0.1667, 0.6667, 0.4336], ["Ga", 0.3333, 1.0, 0.4336], ["Ga", 0.1667, 0.1667, 0.4336], ["Ga", 0.3333, 0.5, 0.4336], ["Ga", 0.5, 0.8333, 0.4336], ["Ga", 0.5, 0.3333, 0.4336], ["Ga", 0.6667, 0.6667, 0.4336], ["Ga", 0.8333, 1.0, 0.4336], ["Ga", 0.6667, 0.1667, 0.4336], ["Ga", 0.8333, 0.5, 0.4336], ["Ga", 0.0, 0.8333, 0.4336], ["Ga", 1.0, 0.3333, 0.4336], ["N", 0.0, 0.5, 0.4199], ["N", 0.1667, 0.8333, 0.4199], ["N", 0.0, 0.0, 0.4199], ["N", 0.1667, 0.3333, 0.4199], ["N", 0.3333, 0.6667, 0.4199], ["N", 0.3333, 0.1667, 0.4199], ["N", 0.5, 0.5, 0.4199], ["N", 0.6667, 0.8333, 0.4199], ["N", 0.5, 0.0, 0.4199], ["N", 0.6667, 0.3333, 0.4199], ["N", 0.8333, 0.6667, 0.4199], ["N", 0.8333, 0.1667, 0.4199], ["Ga", 0.0, 0.5, 0.378], ["Ga", 0.1667, 0.8333, 0.378], ["Ga", 0.0, 0.0, 0.378], ["Ga", 0.1667, 0.3333, 0.378], ["Ga", 0.3333, 0.6667, 0.378], ["Ga", 0.3333, 0.1667, 0.378], ["Ga", 0.5, 0.5, 0.378], ["Ga", 0.6667, 0.8333, 0.378], ["Ga", 0.5, 0.0, 0.378], ["Ga", 0.6667, 0.3333, 0.378], ["Ga", 0.8333, 0.6667, 0.378], ["Ga", 0.8333, 0.1667, 0.378], ["N", 0.1667, 0.6667, 0.3643], ["N", 0.3333, 1.0, 0.3643], ["N", 0.1667, 0.1667, 0.3643], ["N", 0.3333, 0.5, 0.3643], ["N", 0.5, 0.8333, 0.3643], ["N", 0.5, 0.3333, 0.3643], ["N", 0.6667, 0.6667, 0.3643], ["N", 0.8333, 1.0, 0.3643], ["N", 0.6667, 0.1667, 0.3643], ["N", 0.8333, 0.5, 0.3643], ["N", 0.0, 0.8333, 0.3643], ["N", 1.0, 0.3333, 0.3643], ["H", 0.3333, 1.0, 0.3425], ["H", 0.1667, 0.1667, 0.3425], ["H", 0.3333, 0.5, 0.3425], ["H", 0.5, 0.8333, 0.3425], ["H", 0.6667, 0.6667, 0.3425], ["H", 0.6667, 0.1667, 0.3425], ["H", 0.8333, 0.5, 0.3425], ["H", 0.0, 0.8333, 0.3425], ["H", 1.0, 0.3333, 0.3425], ["Ga", 0.9969, 0.5033, 0.0008], ["Ga", 0.1653, 0.8303, 0.9986], ["Ga", 0.0004, 0.0002, 0.9979], ["Ga", 0.1646, 0.3296, 0.0011], ["Ga", 0.331, 0.6654, 0.0002], ["Ga", 0.3321, 0.1643, 0.0011], ["Ga", 0.4994, 0.4991, 0.0003], ["Ga", 0.6649, 0.8325, 0.9988], ["Ga", 0.4973, 0.9943, 0.9996], ["Ga", 0.6645, 0.3358, 0.9995], ["Ga", 0.83, 0.6651, 0.9983], ["Ga", 0.8317, 0.1661, 0.0083], ["N", 0.1652, 0.667, 0.0145], ["N", 0.3322, 0.9967, 0.0135], ["N", 0.1641, 0.1637, 0.0139], ["N", 0.3306, 0.4979, 0.0137], ["N", 0.4995, 0.8311, 0.0137], ["N", 0.4976, 0.3313, 0.0146], ["N", 0.6659, 0.6676, 0.0133], ["N", 0.8345, 0.9996, 0.0138], ["N", 0.6635, 0.1657, 0.0134], ["N", 0.8297, 0.5, 0.0139], ["N", 0.9982, 0.8326, 0.0123], ["N", 0.9991, 0.3347, 0.0141], ["Ga", 0.1671, 0.6677, 0.0556], ["Ga", 0.3326, 0.999, 0.0553], ["Ga", 0.1662, 0.1657, 0.0556], ["Ga", 0.3337, 0.5002, 0.0555], ["Ga", 0.5001, 0.8328, 0.0553], ["Ga", 0.4996, 0.3333, 0.0557], ["Ga", 0.667, 0.6667, 0.0551], ["Ga", 0.8338, 0.9976, 0.0562], ["Ga", 0.6639, 0.1667, 0.0562], ["Ga", 0.8326, 0.5005, 0.0554], ["Ga", 0.0, 0.833, 0.0545], ["Ga", 0.002, 0.3358, 0.0566], ["N", 0.0, 0.5, 0.0693], ["N", 0.1667, 0.8333, 0.0693], ["N", 0.0, 0.0, 0.0693], ["N", 0.1667, 0.3333, 0.0693], ["N", 0.3333, 0.6667, 0.0693], ["N", 0.3333, 0.1667, 0.0693], ["N", 0.5, 0.5, 0.0693], ["N", 0.6667, 0.8333, 0.0693], ["N", 0.5, 0.0, 0.0693], ["N", 0.6667, 0.3333, 0.0693], ["N", 0.8333, 0.6667, 0.0693], ["N", 0.8333, 0.1667, 0.0693], ["Ga", 0.0, 0.5, 0.1111], ["Ga", 0.1667, 0.8333, 0.1111], ["Ga", 0.0, 0.0, 0.1111], ["Ga", 0.1667, 0.3333, 0.1111], ["Ga", 0.3333, 0.6667, 0.1111], ["Ga", 0.3333, 0.1667, 0.1111], ["Ga", 0.5, 0.5, 0.1111], ["Ga", 0.6667, 0.8333, 0.1111], ["Ga", 0.5, 0.0, 0.1111], ["Ga", 0.6667, 0.3333, 0.1111], ["Ga", 0.8333, 0.6667, 0.1111], ["Ga", 0.8333, 0.1667, 0.1111], ["N", 0.1667, 0.6667, 0.1248], ["N", 0.3333, 1.0, 0.1248], ["N", 0.1667, 0.1667, 0.1248], ["N", 0.3333, 0.5, 0.1248], ["N", 0.5, 0.8333, 0.1248], ["N", 0.5, 0.3333, 0.1248], ["N", 0.6667, 0.6667, 0.1248], ["N", 0.8333, 1.0, 0.1248], ["N", 0.6667, 0.1667, 0.1248], ["N", 0.8333, 0.5, 0.1248], ["N", 0.0, 0.8333, 0.1248], ["N", 1.0, 0.3333, 0.1248], ["Ga", 0.1667, 0.6667, 0.1667], ["Ga", 0.3333, 1.0, 0.1667], ["Ga", 0.1667, 0.1667, 0.1667], ["Ga", 0.3333, 0.5, 0.1667], ["Ga", 0.5, 0.8333, 0.1667], ["Ga", 0.5, 0.3333, 0.1667], ["Ga", 0.6667, 0.6667, 0.1667], ["Ga", 0.8333, 1.0, 0.1667], ["Ga", 0.6667, 0.1667, 0.1667], ["Ga", 0.8333, 0.5, 0.1667], ["Ga", 0.0, 0.8333, 0.1667], ["Ga", 1.0, 0.3333, 0.1667], ["N", 0.0, 0.5, 0.1804], ["N", 0.1667, 0.8333, 0.1804], ["N", 0.0, 0.0, 0.1804], ["N", 0.1667, 0.3333, 0.1804], ["N", 0.3333, 0.6667, 0.1804], ["N", 0.3333, 0.1667, 0.1804], ["N", 0.5, 0.5, 0.1804], ["N", 0.6667, 0.8333, 0.1804], ["N", 0.5, 0.0, 0.1804], ["N", 0.6667, 0.3333, 0.1804], ["N", 0.8333, 0.6667, 0.1804], ["N", 0.8333, 0.1667, 0.1804], ["Ga", 0.0, 0.5, 0.2223], ["Ga", 0.1667, 0.8333, 0.2223], ["Ga", 0.0, 0.0, 0.2223], ["Ga", 0.1667, 0.3333, 0.2223], ["Ga", 0.3333, 0.6667, 0.2223], ["Ga", 0.3333, 0.1667, 0.2223], ["Ga", 0.5, 0.5, 0.2223], ["Ga", 0.6667, 0.8333, 0.2223], ["Ga", 0.5, 0.0, 0.2223], ["Ga", 0.6667, 0.3333, 0.2223], ["Ga", 0.8333, 0.6667, 0.2223], ["Ga", 0.8333, 0.1667, 0.2223], ["N", 0.1667, 0.6667, 0.236], ["N", 0.3333, 1.0, 0.236], ["N", 0.1667, 0.1667, 0.236], ["N", 0.3333, 0.5, 0.236], ["N", 0.5, 0.8333, 0.236], ["N", 0.5, 0.3333, 0.236], ["N", 0.6667, 0.6667, 0.236], ["N", 0.8333, 1.0, 0.236], ["N", 0.6667, 0.1667, 0.236], ["N", 0.8333, 0.5, 0.236], ["N", 0.0, 0.8333, 0.236], ["N", 1.0, 0.3333, 0.236], ["H", 0.3333, 1.0, 0.2578], ["H", 0.1667, 0.1667, 0.2578], ["H", 0.3333, 0.5, 0.2578], ["H", 0.5, 0.8333, 0.2578], ["H", 0.6667, 0.6667, 0.2578], ["H", 0.6667, 0.1667, 0.2578], ["H", 0.8333, 0.5, 0.2578], ["H", 0.0, 0.8333, 0.2578], ["H", 1.0, 0.3333, 0.2578], ["O", 0.6472, 0.2594, 0.8613], ["Sc", 0.3346, 0.3357, 0.9405], ["O", 0.8241, 0.6765, 0.7598], ["O", 0.5794, 0.4817, 0.7369], ["O", 0.5195, 0.5228, 0.6391], ["O", 0.1124, 0.193, 0.7995], ["Ta", 0.2714, 0.2901, 0.7779], ["O", 0.829, 0.007, 0.9152], ["O", 0.608, 0.6139, 0.7943], ["O", 0.9973, 0.3332, 0.914], ["O", 0.968, 0.6534, 0.6935], ["O", 0.1795, 0.1664, 0.9127], ["Sc", 0.8206, 0.8255, 0.9324], ["Sc", 0.9837, 0.6486, 0.9323], ["Sc", 0.5297, 0.322, 0.8356], ["O", 0.4819, 0.4524, 0.8546], ["O", 0.3049, 0.4626, 0.91], ["O", 0.497, 0.483, 0.9615], ["Sc", 0.1819, 0.1689, 0.6677], ["Sc", 0.814, 0.3245, 0.8946], ["O", 0.0971, 0.5742, 0.7477], ["Sc", 0.4457, 0.5379, 0.7241], ["O", 0.1396, 0.0061, 0.6902], ["Sc", 0.4689, 0.0839, 0.8781], ["O", 0.1906, 0.1733, 0.7459], ["O", 0.0034, 0.0058, 0.9582], ["Sc", 0.8518, 0.5058, 0.662], ["Sc", 0.7701, 0.0752, 0.7771], ["Sc", 0.6628, 0.1616, 0.6614], ["O", 0.6134, 0.7495, 0.7389], ["Sc", 0.0121, 0.3453, 0.6665], ["O", 0.9048, 0.2339, 0.7429], ["Sc", 0.2664, 0.5939, 0.7754], ["O", 0.9428, 0.3671, 0.8575], ["O", 0.6503, 0.0774, 0.8135], ["O", 0.7731, 0.4002, 0.7462], ["O", 0.4144, 0.7427, 0.8037], ["O", 0.8968, 0.2535, 0.7987], ["O", 0.4486, 0.9353, 0.8528], ["Sc", 0.5309, 0.8734, 0.7195], ["O", 0.3647, 0.6896, 0.7357], ["O", 0.9944, 0.8255, 0.9161], ["O", 0.3542, 0.842, 0.6959], ["O", 0.5894, 0.7772, 0.8514], ["Sc", 0.8364, 0.0071, 0.6655], ["O", 0.7114, 0.3934, 0.8092], ["O", 0.8231, 0.8247, 0.685], ["O", 0.6907, 0.8307, 0.6387], ["O", 0.8429, 0.3382, 0.6856], ["O", 0.5176, 0.6612, 0.6857], ["Sc", 0.1935, 0.6535, 0.7123], ["Sc", 0.6397, 0.46, 0.7767], ["O", 0.4843, 0.8176, 0.9112], ["Sc", 0.3203, 0.8098, 0.9332], ["O", 0.1636, 0.832, 0.6405], ["O", 0.1519, 0.3183, 0.961], ["Sc", 0.948, 0.4128, 0.7678], ["Sc", 0.1509, 0.465, 0.8799], ["Ta", 0.5447, 0.886, 0.8272], ["O", 0.6535, 0.6614, 0.9121], ["O", 0.1717, 0.3402, 0.6405], ["Sc", 0.336, 0.5127, 0.6611], ["Sc", 0.0068, 0.1248, 0.731], ["O", 0.9914, 0.4839, 0.6389], ["Sc", 0.0873, 0.3383, 0.8212], ["Sc", 0.3107, 0.2928, 0.8782], ["O", 0.3252, 0.1561, 0.9614], ["Sc", 0.5069, 0.3273, 0.6702], ["Sc", 0.6433, 0.9713, 0.9309], ["O", 0.1581, 0.3088, 0.8597], ["Sc", 0.0102, 0.1636, 0.928], ["Sc", 0.0209, 0.8427, 0.6692], ["O", 0.4422, 0.3063, 0.7926], ["O", 0.8666, 0.9673, 0.7553], ["Ta", 0.6729, 0.6798, 0.6637], ["O", 0.6846, 0.5243, 0.6835], ["O", 0.6205, 0.0391, 0.7462], ["O", 0.0035, 0.1681, 0.6878], ["O", 0.8189, 0.4894, 0.9112], ["O", 0.8394, 0.1653, 0.6401], ["O", 0.5005, 0.9911, 0.9598], ["Sc", 0.5012, 0.1661, 0.9398], ["O", 0.1557, 0.6355, 0.9133], ["O", 0.3701, 0.1711, 0.8576], ["Sc", 0.1619, 0.987, 0.9334], ["O", 0.1657, 0.8271, 0.9587], ["O", 0.6692, 0.3383, 0.6402], ["O", 0.3288, 0.5942, 0.8606], ["O", 0.1818, 0.5041, 0.6867], ["O", 0.5075, 0.0093, 0.6378], ["O", 0.0075, 0.006, 0.6415], ["Sc", 0.487, 0.6588, 0.8914], ["Sc", 0.7791, 0.2798, 0.8289], ["O", 0.3485, 0.1961, 0.642], ["O", 0.2909, 0.4397, 0.7525], ["O", 0.3572, 0.3678, 0.6872], ["O", 0.0925, 0.5017, 0.7994], ["O", 0.8334, 0.67, 0.6397], ["O", 0.6874, 0.0264, 0.6897], ["O", 0.6896, 0.8626, 0.9606], ["O", 0.8219, 0.658, 0.9584], ["O", 0.5683, 0.211, 0.6925], ["O", 0.0011, 0.5112, 0.962], ["Sc", 0.6533, 0.4955, 0.9325], ["O", 0.3448, 0.6794, 0.6383], ["Sc", 0.4532, 0.583, 0.8288], ["Sc", 0.722, 0.2175, 0.7216], ["Sc", 0.7937, 0.567, 0.7232], ["O", 0.6388, 0.1438, 0.9115], ["O", 0.34, 0.9969, 0.914], ["O", 0.477, 0.3184, 0.9145], ["Ta", 0.7288, 0.7772, 0.7694], ["Sc", 0.1497, 0.4915, 0.9422], ["O", 0.2939, 0.4506, 0.8045], ["Sc", 0.3419, 0.8464, 0.6551], ["O", 0.7012, 0.8885, 0.798], ["O", 0.6483, 0.3301, 0.9608], ["O", 0.3123, 0.6608, 0.9613]]}, "structure_after_r2scan": {"lattice_angstrom": [[9.567, 5.524, 0.0], [-9.567, 5.524, 0.0], [0.0, 0.0, 46.738]], "sites_fractional": [["Ga", 0.0014, 0.4986, 0.6005], ["Ga", 0.1638, 0.833, 0.6007], ["Ga", 0.0001, 0.9994, 0.6017], ["Ga", 0.1655, 0.3313, 0.6004], ["Ga", 0.3345, 0.6666, 0.5993], ["Ga", 0.335, 0.1669, 0.6019], ["Ga", 0.5019, 0.4999, 0.599], ["Ga", 0.6678, 0.8332, 0.5993], ["Ga", 0.5021, 0.0024, 0.5985], ["Ga", 0.6671, 0.3343, 0.6004], ["Ga", 0.8339, 0.6675, 0.5998], ["Ga", 0.8354, 0.167, 0.6008], ["N", 0.1665, 0.6671, 0.5867], ["N", 0.3321, 0.9999, 0.5868], ["N", 0.1672, 0.1654, 0.5874], ["N", 0.3332, 0.4983, 0.5867], ["N", 0.5021, 0.8342, 0.5861], ["N", 0.5003, 0.3324, 0.5866], ["N", 0.6678, 0.6668, 0.5859], ["N", 0.835, 0.0007, 0.5869], ["N", 0.6703, 0.1693, 0.5866], ["N", 0.8345, 0.5008, 0.5868], ["N", 0.9996, 0.8342, 0.5868], ["N", 0.0007, 0.3322, 0.5865], ["Ga", 0.1663, 0.6668, 0.545], ["Ga", 0.3326, 0.0002, 0.545], ["Ga", 0.1668, 0.1663, 0.5454], ["Ga", 0.333, 0.4994, 0.5448], ["Ga", 0.5005, 0.8334, 0.5445], ["Ga", 0.4998, 0.3326, 0.5449], ["Ga", 0.6671, 0.6667, 0.5444], ["Ga", 0.8342, 0.0005, 0.5451], ["Ga", 0.6678, 0.1675, 0.5448], ["Ga", 0.8335, 0.5001, 0.545], ["Ga", 0.0001, 0.8338, 0.545], ["Ga", 0.0001, 0.3331, 0.5449], ["N", 0.0, 0.5, 0.5311], ["N", 0.1667, 0.8333, 0.5311], ["N", 0.0, 0.0, 0.5311], ["N", 0.1667, 0.3333, 0.5311], ["N", 0.3333, 0.6667, 0.5311], ["N", 0.3333, 0.1667, 0.5311], ["N", 0.5, 0.5, 0.5311], ["N", 0.6667, 0.8333, 0.5311], ["N", 0.5, 0.0, 0.5311], ["N", 0.6667, 0.3333, 0.5311], ["N", 0.8333, 0.6667, 0.5311], ["N", 0.8333, 0.1667, 0.5311], ["Ga", 0.0, 0.5, 0.4892], ["Ga", 0.1667, 0.8333, 0.4892], ["Ga", 0.0, 0.0, 0.4892], ["Ga", 0.1667, 0.3333, 0.4892], ["Ga", 0.3333, 0.6667, 0.4892], ["Ga", 0.3333, 0.1667, 0.4892], ["Ga", 0.5, 0.5, 0.4892], ["Ga", 0.6667, 0.8333, 0.4892], ["Ga", 0.5, 0.0, 0.4892], ["Ga", 0.6667, 0.3333, 0.4892], ["Ga", 0.8333, 0.6667, 0.4892], ["Ga", 0.8333, 0.1667, 0.4892], ["N", 0.1667, 0.6667, 0.4755], ["N", 0.3333, 1.0, 0.4755], ["N", 0.1667, 0.1667, 0.4755], ["N", 0.3333, 0.5, 0.4755], ["N", 0.5, 0.8333, 0.4755], ["N", 0.5, 0.3333, 0.4755], ["N", 0.6667, 0.6667, 0.4755], ["N", 0.8333, 1.0, 0.4755], ["N", 0.6667, 0.1667, 0.4755], ["N", 0.8333, 0.5, 0.4755], ["N", 0.0, 0.8333, 0.4755], ["N", 1.0, 0.3333, 0.4755], ["Ga", 0.1667, 0.6667, 0.4336], ["Ga", 0.3333, 1.0, 0.4336], ["Ga", 0.1667, 0.1667, 0.4336], ["Ga", 0.3333, 0.5, 0.4336], ["Ga", 0.5, 0.8333, 0.4336], ["Ga", 0.5, 0.3333, 0.4336], ["Ga", 0.6667, 0.6667, 0.4336], ["Ga", 0.8333, 1.0, 0.4336], ["Ga", 0.6667, 0.1667, 0.4336], ["Ga", 0.8333, 0.5, 0.4336], ["Ga", 0.0, 0.8333, 0.4336], ["Ga", 1.0, 0.3333, 0.4336], ["N", 0.0, 0.5, 0.4199], ["N", 0.1667, 0.8333, 0.4199], ["N", 0.0, 0.0, 0.4199], ["N", 0.1667, 0.3333, 0.4199], ["N", 0.3333, 0.6667, 0.4199], ["N", 0.3333, 0.1667, 0.4199], ["N", 0.5, 0.5, 0.4199], ["N", 0.6667, 0.8333, 0.4199], ["N", 0.5, 0.0, 0.4199], ["N", 0.6667, 0.3333, 0.4199], ["N", 0.8333, 0.6667, 0.4199], ["N", 0.8333, 0.1667, 0.4199], ["Ga", 0.0, 0.5, 0.378], ["Ga", 0.1667, 0.8333, 0.378], ["Ga", 0.0, 0.0, 0.378], ["Ga", 0.1667, 0.3333, 0.378], ["Ga", 0.3333, 0.6667, 0.378], ["Ga", 0.3333, 0.1667, 0.378], ["Ga", 0.5, 0.5, 0.378], ["Ga", 0.6667, 0.8333, 0.378], ["Ga", 0.5, 0.0, 0.378], ["Ga", 0.6667, 0.3333, 0.378], ["Ga", 0.8333, 0.6667, 0.378], ["Ga", 0.8333, 0.1667, 0.378], ["N", 0.1667, 0.6667, 0.3643], ["N", 0.3333, 1.0, 0.3643], ["N", 0.1667, 0.1667, 0.3643], ["N", 0.3333, 0.5, 0.3643], ["N", 0.5, 0.8333, 0.3643], ["N", 0.5, 0.3333, 0.3643], ["N", 0.6667, 0.6667, 0.3643], ["N", 0.8333, 1.0, 0.3643], ["N", 0.6667, 0.1667, 0.3643], ["N", 0.8333, 0.5, 0.3643], ["N", 0.0, 0.8333, 0.3643], ["N", 1.0, 0.3333, 0.3643], ["H", 0.3333, 1.0, 0.3425], ["H", 0.1667, 0.1667, 0.3425], ["H", 0.3333, 0.5, 0.3425], ["H", 0.5, 0.8333, 0.3425], ["H", 0.6667, 0.6667, 0.3425], ["H", 0.6667, 0.1667, 0.3425], ["H", 0.8333, 0.5, 0.3425], ["H", 0.0, 0.8333, 0.3425], ["H", 1.0, 0.3333, 0.3425], ["Ga", 0.9979, 0.5055, 0.0006], ["Ga", 0.1663, 0.8323, 0.9983], ["Ga", 0.0018, 0.0022, 0.9976], ["Ga", 0.1659, 0.3314, 0.0007], ["Ga", 0.3318, 0.6674, 0.9999], ["Ga", 0.3332, 0.1663, 0.0006], ["Ga", 0.5004, 0.5008, 0.0002], ["Ga", 0.6659, 0.8346, 0.9986], ["Ga", 0.4981, 0.9962, 0.9992], ["Ga", 0.6653, 0.3377, 0.9994], ["Ga", 0.831, 0.6672, 0.9982], ["Ga", 0.8325, 0.167, 0.0079], ["N", 0.1662, 0.6691, 0.0144], ["N", 0.3332, 0.9986, 0.0133], ["N", 0.1654, 0.1656, 0.0138], ["N", 0.3316, 0.4999, 0.0136], ["N", 0.5003, 0.833, 0.0136], ["N", 0.4983, 0.3329, 0.0146], ["N", 0.6669, 0.6695, 0.0132], ["N", 0.8359, 0.001, 0.0139], ["N", 0.6644, 0.1672, 0.0133], ["N", 0.8306, 0.502, 0.0138], ["N", 0.9994, 0.8346, 0.0122], ["N", 0.0, 0.3363, 0.0139], ["Ga", 0.1673, 0.6681, 0.0554], ["Ga", 0.3327, 0.9992, 0.055], ["Ga", 0.1664, 0.166, 0.0553], ["Ga", 0.3338, 0.5006, 0.0553], ["Ga", 0.5001, 0.8331, 0.0551], ["Ga", 0.4995, 0.3334, 0.0556], ["Ga", 0.6671, 0.6669, 0.0549], ["Ga", 0.834, 0.9977, 0.0559], ["Ga", 0.6639, 0.1668, 0.056], ["Ga", 0.8327, 0.5009, 0.0553], ["Ga", 0.0001, 0.8332, 0.0543], ["Ga", 0.0022, 0.336, 0.0563], ["N", 0.0, 0.5, 0.0693], ["N", 0.1667, 0.8333, 0.0693], ["N", 0.0, 0.0, 0.0693], ["N", 0.1667, 0.3333, 0.0693], ["N", 0.3333, 0.6667, 0.0693], ["N", 0.3333, 0.1667, 0.0693], ["N", 0.5, 0.5, 0.0693], ["N", 0.6667, 0.8333, 0.0693], ["N", 0.5, 0.0, 0.0693], ["N", 0.6667, 0.3333, 0.0693], ["N", 0.8333, 0.6667, 0.0693], ["N", 0.8333, 0.1667, 0.0693], ["Ga", 0.0, 0.5, 0.1111], ["Ga", 0.1667, 0.8333, 0.1111], ["Ga", 0.0, 0.0, 0.1111], ["Ga", 0.1667, 0.3333, 0.1111], ["Ga", 0.3333, 0.6667, 0.1111], ["Ga", 0.3333, 0.1667, 0.1111], ["Ga", 0.5, 0.5, 0.1111], ["Ga", 0.6667, 0.8333, 0.1111], ["Ga", 0.5, 0.0, 0.1111], ["Ga", 0.6667, 0.3333, 0.1111], ["Ga", 0.8333, 0.6667, 0.1111], ["Ga", 0.8333, 0.1667, 0.1111], ["N", 0.1667, 0.6667, 0.1248], ["N", 0.3333, 1.0, 0.1248], ["N", 0.1667, 0.1667, 0.1248], ["N", 0.3333, 0.5, 0.1248], ["N", 0.5, 0.8333, 0.1248], ["N", 0.5, 0.3333, 0.1248], ["N", 0.6667, 0.6667, 0.1248], ["N", 0.8333, 1.0, 0.1248], ["N", 0.6667, 0.1667, 0.1248], ["N", 0.8333, 0.5, 0.1248], ["N", 0.0, 0.8333, 0.1248], ["N", 1.0, 0.3333, 0.1248], ["Ga", 0.1667, 0.6667, 0.1667], ["Ga", 0.3333, 1.0, 0.1667], ["Ga", 0.1667, 0.1667, 0.1667], ["Ga", 0.3333, 0.5, 0.1667], ["Ga", 0.5, 0.8333, 0.1667], ["Ga", 0.5, 0.3333, 0.1667], ["Ga", 0.6667, 0.6667, 0.1667], ["Ga", 0.8333, 1.0, 0.1667], ["Ga", 0.6667, 0.1667, 0.1667], ["Ga", 0.8333, 0.5, 0.1667], ["Ga", 0.0, 0.8333, 0.1667], ["Ga", 1.0, 0.3333, 0.1667], ["N", 0.0, 0.5, 0.1804], ["N", 0.1667, 0.8333, 0.1804], ["N", 0.0, 0.0, 0.1804], ["N", 0.1667, 0.3333, 0.1804], ["N", 0.3333, 0.6667, 0.1804], ["N", 0.3333, 0.1667, 0.1804], ["N", 0.5, 0.5, 0.1804], ["N", 0.6667, 0.8333, 0.1804], ["N", 0.5, 0.0, 0.1804], ["N", 0.6667, 0.3333, 0.1804], ["N", 0.8333, 0.6667, 0.1804], ["N", 0.8333, 0.1667, 0.1804], ["Ga", 0.0, 0.5, 0.2223], ["Ga", 0.1667, 0.8333, 0.2223], ["Ga", 0.0, 0.0, 0.2223], ["Ga", 0.1667, 0.3333, 0.2223], ["Ga", 0.3333, 0.6667, 0.2223], ["Ga", 0.3333, 0.1667, 0.2223], ["Ga", 0.5, 0.5, 0.2223], ["Ga", 0.6667, 0.8333, 0.2223], ["Ga", 0.5, 0.0, 0.2223], ["Ga", 0.6667, 0.3333, 0.2223], ["Ga", 0.8333, 0.6667, 0.2223], ["Ga", 0.8333, 0.1667, 0.2223], ["N", 0.1667, 0.6667, 0.236], ["N", 0.3333, 1.0, 0.236], ["N", 0.1667, 0.1667, 0.236], ["N", 0.3333, 0.5, 0.236], ["N", 0.5, 0.8333, 0.236], ["N", 0.5, 0.3333, 0.236], ["N", 0.6667, 0.6667, 0.236], ["N", 0.8333, 1.0, 0.236], ["N", 0.6667, 0.1667, 0.236], ["N", 0.8333, 0.5, 0.236], ["N", 0.0, 0.8333, 0.236], ["N", 1.0, 0.3333, 0.236], ["H", 0.3333, 1.0, 0.2578], ["H", 0.1667, 0.1667, 0.2578], ["H", 0.3333, 0.5, 0.2578], ["H", 0.5, 0.8333, 0.2578], ["H", 0.6667, 0.6667, 0.2578], ["H", 0.6667, 0.1667, 0.2578], ["H", 0.8333, 0.5, 0.2578], ["H", 0.0, 0.8333, 0.2578], ["H", 1.0, 0.3333, 0.2578], ["O", 0.6531, 0.272, 0.8614], ["Sc", 0.3377, 0.342, 0.9398], ["O", 0.8352, 0.7042, 0.7585], ["O", 0.5839, 0.5111, 0.7373], ["O", 0.514, 0.516, 0.6388], ["O", 0.1229, 0.2054, 0.7991], ["Ta", 0.2791, 0.3026, 0.7772], ["O", 0.8315, 0.013, 0.9151], ["O", 0.617, 0.6349, 0.7936], ["O", 0.9997, 0.3388, 0.9141], ["O", 0.967, 0.6553, 0.6927], ["O", 0.1835, 0.1731, 0.9122], ["Sc", 0.8227, 0.8317, 0.9322], ["Sc", 0.986, 0.6548, 0.9322], ["Sc", 0.5388, 0.3379, 0.8356], ["O", 0.488, 0.4667, 0.8546], ["O", 0.3096, 0.4704, 0.9097], ["O", 0.4985, 0.4868, 0.9615], ["Sc", 0.1757, 0.1675, 0.6654], ["Sc", 0.8172, 0.3317, 0.8946], ["O", 0.0931, 0.5851, 0.7489], ["Sc", 0.4488, 0.5685, 0.727], ["O", 0.1122, 0.0007, 0.6937], ["Sc", 0.4733, 0.0942, 0.8773], ["O", 0.2147, 0.1742, 0.7467], ["O", 0.006, 0.0119, 0.958], ["Sc", 0.8449, 0.4983, 0.6623], ["Sc", 0.7837, 0.1001, 0.7747], ["Sc", 0.6557, 0.1544, 0.6627], ["O", 0.6148, 0.7759, 0.7387], ["Sc", 0.0048, 0.338, 0.6683], ["O", 0.8814, 0.2638, 0.7456], ["Sc", 0.2612, 0.6029, 0.7763], ["O", 0.9469, 0.3791, 0.8584], ["O", 0.6534, 0.0927, 0.8119], ["O", 0.7686, 0.4291, 0.7459], ["O", 0.4196, 0.7566, 0.8029], ["O", 0.9052, 0.2658, 0.8], ["O", 0.4587, 0.9478, 0.8522], ["Sc", 0.5231, 0.8915, 0.7204], ["O", 0.3609, 0.6987, 0.7361], ["O", 0.9963, 0.8312, 0.9161], ["O", 0.3403, 0.8419, 0.6957], ["O", 0.5944, 0.7892, 0.85], ["Sc", 0.8272, 0.0002, 0.6668], ["O", 0.7257, 0.4093, 0.8079], ["O", 0.8152, 0.8127, 0.6859], ["O", 0.6872, 0.8248, 0.6388], ["O", 0.8335, 0.3326, 0.6858], ["O", 0.5096, 0.6494, 0.6856], ["Sc", 0.1843, 0.6529, 0.7127], ["Sc", 0.648, 0.4804, 0.7765], ["O", 0.487, 0.8226, 0.911], ["Sc", 0.3232, 0.8155, 0.9327], ["O", 0.1608, 0.8323, 0.6406], ["O", 0.1549, 0.3241, 0.9608], ["Sc", 0.9388, 0.4336, 0.7707], ["Sc", 0.1526, 0.4769, 0.8796], ["Ta", 0.5535, 0.9012, 0.8255], ["O", 0.6564, 0.6677, 0.9122], ["O", 0.1626, 0.3323, 0.6405], ["Sc", 0.3273, 0.5045, 0.662], ["Sc", 0.0412, 0.0777, 0.7255], ["O", 0.9852, 0.477, 0.6394], ["Sc", 0.0941, 0.3497, 0.8209], ["Sc", 0.3136, 0.3035, 0.8775], ["O", 0.3271, 0.1609, 0.961], ["Sc", 0.4991, 0.3212, 0.6693], ["Sc", 0.6457, 0.9778, 0.9303], ["O", 0.1607, 0.3187, 0.8597], ["Sc", 0.0135, 0.1696, 0.9273], ["Sc", 0.0126, 0.8348, 0.6685], ["O", 0.4531, 0.3287, 0.7931], ["O", 0.8795, 0.9851, 0.7533], ["Ta", 0.6645, 0.6711, 0.6635], ["O", 0.6785, 0.5175, 0.6829], ["O", 0.617, 0.0556, 0.7458], ["O", 0.9992, 0.1628, 0.6883], ["O", 0.8217, 0.4962, 0.9117], ["O", 0.8338, 0.1589, 0.6409], ["O", 0.5022, 0.9965, 0.9595], ["Sc", 0.5037, 0.1721, 0.9393], ["O", 0.1579, 0.6407, 0.9131], ["O", 0.3788, 0.1856, 0.8568], ["Sc", 0.1654, 0.9935, 0.9326], ["O", 0.1683, 0.833, 0.9584], ["O", 0.6642, 0.3326, 0.6401], ["O", 0.332, 0.6032, 0.8605], ["O", 0.1761, 0.5013, 0.6872], ["O", 0.5017, 0.0055, 0.6377], ["O", 0.0023, 0.9981, 0.6415], ["Sc", 0.4908, 0.6655, 0.8906], ["Sc", 0.7847, 0.2904, 0.829], ["O", 0.3392, 0.1835, 0.6412], ["O", 0.2853, 0.4449, 0.752], ["O", 0.3393, 0.3468, 0.6842], ["O", 0.0944, 0.5163, 0.8011], ["O", 0.8321, 0.6675, 0.6399], ["O", 0.6704, 0.0074, 0.688], ["O", 0.6928, 0.8706, 0.9607], ["O", 0.8241, 0.6638, 0.9585], ["O", 0.5571, 0.2063, 0.6922], ["O", 0.0039, 0.5167, 0.962], ["Sc", 0.6559, 0.5017, 0.9322], ["O", 0.3396, 0.6723, 0.6385], ["Sc", 0.4593, 0.597, 0.828], ["Sc", 0.7167, 0.2427, 0.7241], ["Sc", 0.7929, 0.5922, 0.7223], ["O", 0.6417, 0.1505, 0.9112], ["O", 0.3429, 0.0032, 0.9136], ["O", 0.4807, 0.3243, 0.9145], ["Ta", 0.7341, 0.7983, 0.7685], ["Sc", 0.1517, 0.4964, 0.9418], ["O", 0.2993, 0.466, 0.8039], ["Sc", 0.3379, 0.8407, 0.655], ["O", 0.7139, 0.9104, 0.7972], ["O", 0.6501, 0.3342, 0.9609], ["O", 0.3138, 0.6662, 0.9612]]}, "definitions": "The barrier for holes is the channel's valence edge less the insulator's, and that for electrons is the insulator's conduction edge less the channel's. By our own rule, the glass's valence edge passes over one filled level for every 20 anions, which in oxides usually puts it 0.2 to 0.7 eV under the highest, and with nitrogen can put it further. Its conduction edge passes over up to as many empty levels that are spread over fewer than ten atoms.", "run_times": ["r²SCAN and HSE06 on the channel's crystal (4 atoms): 11 s on 16 vCPUs (Intel Xeon).", "melt, quench and vibrations of the glass with PET-MAD, 6 runs (104 atoms): 927 to 2,133 s each on 4 vCPUs (AMD EPYC, Intel Xeon).", "r²SCAN relaxation of the glass in the DFT code, 6 runs (104 atoms): 109 to 692 s each on 16 vCPUs (AMD EPYC, Intel Xeon).", "levels of the glass in the DFT code, once with HSE06 and twice with dielectric-dependent PBE0, 6 runs (104 atoms): 247 to 506 s each on 16 vCPUs (AMD EPYC, Intel Xeon).", "melt and quench of the insulator on the channel with PET-MAD, 10 runs (286 atoms): 874 to 1,644 s each on 16 vCPUs (AMD EPYC, Intel Xeon).", "r²SCAN relaxation of the stack in the DFT code, 10 runs (376 atoms): 306 to 692 s each on 16 vCPUs (AMD EPYC, Intel Xeon)."]}